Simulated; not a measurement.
{"formula": "Li2Nd2Ge3", "space_group": "Cmcm", "property": "surface energy and work function", "of": {"face": "(0 1 0)", "terminations": ["2 Li, with Ge at 0.55 Å beneath it as cut", "Nd, with 2 Ge at 1.81 Å beneath it as cut"]}, "method": {"name": "r²SCAN on a slab", "program": "our DFT code", "known_error": "In our r²SCAN tests, work functions were 0.2 eV too low on average and up to 0.7 (37 faces of 16 crystals), and five elements' mean surface energies within 21% of measurement; compounds' are untested."}, "notes": ["The surface stress is rough: in our test on one face of a metal, it went from 0.8 to 1.9 N/m with the mesh and the thickness.", "The cut breaks 19.5 Li–Nd (3.12 to 3.16 Å), 9.7 Nd–Ge (3.14 to 3.18 Å) and 6.5 Li–Ge (2.58 Å) bonds per nm², for the two new faces together.", "The slab's two sides differ, so its energy and stress are their means, and any pair of numbers is in the order of the terminations.", "The slab is bare and stoichiometric. A learned potential (PET-OMat) chose its cut and starting positions, from which r²SCAN relaxed it, with its middle held. A reconstruction may have been missed, and no other thickness was tried.", "The remaining notes are on the crystal's structure and ground state.", "Nd is calculated as trivalent, with its 4f electrons held in the core, so their moment and levels are left out. Its PAW file is pslibrary's, regenerated with an added f projector that was set by agreement with VASP."], "values": {"mean_surface_energy_J_per_m2": 1.22, "work_function_eV": [3.22, 2.35], "mean_tensile_surface_stress_averaged_over_directions_N_per_m": 0.6, "outer_atoms_move_out_from_slab_middle_A": [{"Li": 0.05}, {"Nd": -0.23}]}, "structure": {"cell": {"a": 4.441, "b": 18.715, "c": 6.928}, "sites": [["Li", "8f", 0, 0.1907, 0.0615], ["Nd", "4c", 0, 0.3419, 0.25], ["Nd", "4c", 0, 0.5525, 0.25], ["Ge", "4c", 0, 0.7201, 0.25], ["Ge", "8f", 0, 0.0614, 0.5683]], "relaxed_in": "r²SCAN", "starting_structure": "a measured one from the Crystallography Open Database", "slab": {"atoms": 28, "thickness_A": 18.7, "surface_cell": {"a": 4.44, "b": 6.93, "gamma": 90.0}}}, "ground_state": {"method": "r²SCAN", "program": "our DFT code", "energy_above_hull_meV_per_atom": 0, "magnetic_order_without_4f_moments": "none"}, "notes_on_the_results": {"notes": ["Another cut of this face gives 1.09 J/m², as the mean of its two sides."]}, "run_times": {"this_property": ["The learned potential PET-OMat, first guess at the structure, which DFT may not use (14 atoms): 7 s on 4 vCPUs (AMD EPYC).", "The learned potential PET-OMat, screening and relaxations of candidate slabs, 4 runs (at most 112 atoms): from 52 s (1 face) to 4.2 min (14 faces) on 16 vCPUs, summing to 7.1 min.", "Our DFT code, r²SCAN relaxation in a fixed cell, 4 runs (cell with vacuum): from 1.9 min (28 atoms, 36 k-points, 7 steps) to 2.5 min (70 atoms, 12 k-points, 6 steps) on 16 vCPUs (Intel Xeon), summing to 9.3 min.", "Our DFT code, r²SCAN single point, 8 runs: from 40 s (14 atoms, 780 k-points) to 4.1 min (56 atoms, 56 k-points, cell with vacuum) on 16 vCPUs (Intel Xeon), summing to 13 min.", "Together these used 7.9 vCPU-hours.", "These runs were for 4 cuts of its faces together."]}}